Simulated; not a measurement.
{"title": "HBr splitting its H–Br bond, from starts over Zn and O, on fluorinated wurtzite ZnO(10-10), with 11.9 F per nm²", "sort": "an etchant's dissociation", "process": "chemical etching, by neutral molecules or atoms in a vacuum, with no ions, light or solvent", "equation": "the surface + HBr(g) → Br (on 2 Zn) + H (on 1 O), with the surface's O125–Zn136 formed, and F108–Zn132 and O117–Zn133 parted", "notation": "A star marks an atom that is bound to the rest of the solid, a dot a dangling bond, and (g) one molecule or atom in the gas.", "surface": "fluorinated wurtzite ZnO(10-10), with 11.9 F per nm².", "molecules": ["HBr, hydrogen bromide"], "series": [{"series": "A molecule parts over two of the surface's atoms (the proton's relay: none; the surface: fluorinated wurtzite ZnO(10-10), with 11.9 F per nm²; the atoms to which its halves are drawn: Zn and O)", "what_changes": "the etchant", "here": "HBr"}, {"series": "A molecule parts over two of the surface's atoms (the etchant: HBr; the proton's relay: none; the atoms to which its halves are drawn: a cation and O)", "what_changes": "the surface and its site", "here": "fluorinated wurtzite ZnO(10-10), with 11.9 F per nm²; Zn and O"}], "method": {"slab": "The slab was cut from the bulk crystal, with 4 bilayers, of which the lowest 2 are held. Some of the top layer's O were each exchanged for two F, at places that were sought with the learned potential PET-MAD and ranked in r²SCAN+rVV10. That layer is an oxyfluoride, with about a quarter of the F below the surface. Its back has the same ending, which is held too. For this record DFT relaxed all but the 72 held atoms of the slab's 144 (Zn₆₄O₄₈F₃₂), in a periodic cell of 12.90 by 10.39 Å at 90° (1.34 nm²) that is 27.5 Å high. The cell's sides and the held atoms' places were set beforehand, with our DFT code, another plane-wave PAW code.", "dft": "Plane-wave PAW DFT in VASP 6.6.1, with a cutoff of 500 eV, the Γ point alone, Gaussian smearing of 0.01 eV and a dipole correction. Each gas is one molecule in a box, at the same cutoff. The PAW datasets are VASP's Br_GW, F_GW_new, H_GW, O_GW_new and Zn_GW, whose projectors are applied in real space on slabs. Structures were converged on r²SCAN+rVV10's own forces, to 0.03 eV/Å unless a doubt says otherwise, by our optimiser, in which a learned potential only chooses the next point. A few later relaxations took BFGS steps instead. Each energy is then a single point from a fresh start, with its total moment held at a whole number. Where a closed shell on a slab had orbitals that polarise easily, or a narrow gap, a start with opposed moments was tried too, and a triplet if that won, if the gap was narrow or, in r²SCAN+rVV10, if one atom had filled and empty levels close together. A molecule with a small gap was tried at other total moments. Other methods began from r²SCAN+rVV10's moments, and on a slab kept an open shell's total. The lowest state is given, and that search can miss a lower one. The values in HSE06-D3(BJ), rev-vdW-DF2 and RPBE are such single points on r²SCAN+rVV10's structures, and not those methods' own minima or saddles. RPBE has no dispersion term, so can put a state that dispersion binds, as it does a large adsorbed molecule, far too high. Short launches in RPBE start each run, seed its spins, and print the charges of r²SCAN+rVV10's orbitals, which they then hold still. Their energies and forces, of which VASP can warn, aren't used. HSE06's exact exchange is on VASP's coarser grid (PRECFOCK = Fast), which by an estimate puts about 1% of such cases off by 0.02 to 0.05 eV, or over 10% of a small value.", "search": "Paths were searched with the potential PET-MAD (PET-MAD-S 1.6, learned from r²SCAN without spin), with D3(BJ) added. From 4 choices of reacting atoms it relaxed 104 poses with the bonds half made, tried to climb from 12 of them to saddles, and drove the bonds from 10 other starts, and found 12 paths, repeats included. The choices were of these sorts: over two bonded atoms; over two atoms that aren't bonded. One of the lowest paths was then tried in DFT. A lower path, or another reaction altogether, may exist. Any barrier between the gas and the path's start wasn't searched for in DFT. Beside those counts, a second search from 29 new starts, with another learned potential, offered DFT two further paths. DFT also relaxed an adsorbed form that was built from a like step's. That gave the adsorbed complex.", "zero_point_terms": "They are harmonic, from the vibrations of 11 atoms at and around the reacting bonds, with all the others held. DFT's are from central differences of 0.03 Å, which soften the turning of an X–H, so that a free H₂'s or HF's reads up to about 200i cm⁻¹. "}, "known_errors": ["This sort of step hasn't been checked against measurements. Where 17 saddles from the same search were set against experiments, mostly for small molecules on silicon and metals, r²SCAN+rVV10's energy from the gas was off by 0.38 eV on average (70% of their mean size), and too low in 16. These checks, and any counts of repeated searches, are from calculations in our DFT code, another code. The quickest 26 of 28 steps that were searched afresh in both codes had the same sort of outcome, though in one a search found only a part of the path. Their r²SCAN+rVV10 barriers and other energies differed by a mean 0.018 eV (under 2%), and by at most 0.05 eV but for two reaction energies (0.13 and 0.28 eV), whose searches probably found different products. The other 2 weren't compared.", "In a random 44 steps with a whole barrier, a harder search from another seed moved that by a mean 0.04 eV (3%), and lowered no highest saddle by over 0.05 eV, but in two it found only a barrier 0.3 or 0.5 eV (5 or 48%) higher. Of eight with a partial or stray path, it lowered one by 1.05 eV (75% of those barriers' mean). Of 11 with no barrier, it gave a saddle in one. ", "Energies are electronic ones, extrapolated to no smearing, with no zero-point, thermal or entropy terms and no spin–orbit coupling. They hold for this slab and coverage, and the slab's size wasn't varied for this case."], "doubts": ["Some of these results are doubtful; see the notes after them."], "reacting_bonds": {"mechanism_searched": "The molecule's Br is drawn towards Zn, but may end elsewhere. Its H is drawn towards O, but may end elsewhere.", "site_and_mechanism": "over two atoms that aren't bonded", "bonds_to_break": ["Br145–H146"], "pairs_that_the_search_drew_together": ["Zn133–Br145", "O127–H146"]}, "outcome": "No barrier was found along this path. DFT followed it downhill to the reacted state. It starts 0.16 eV below the reactants apart, with the gas's nearest atom 2.7 Å from one of the surface's. The gas can also stay whole, as the adsorbed complex, and the barrier from that is unknown.", "values": [{"quantity": "barrier from the path's start to its end", "definition": "No saddle was found, in r²SCAN+rVV10. The other methods didn't test that.", "eV": {"r²SCAN+rVV10": 0.0}}, {"quantity": "adsorption energy", "definition": "The energy of the adsorbed complex less that of the reactants apart. It's negative where the gas binds, before it reacts. Only places near the reacting sites were searched.", "eV": {"r²SCAN+rVV10": -0.47, "HSE06-D3(BJ)": -0.38, "rev-vdW-DF2": -0.32, "RPBE": 0.31}, "agreement": "The slab's 3 methods with dispersion agree on the sign, and span 0.15 eV, or 32% of r²SCAN+rVV10's value. RPBE, without dispersion, has the opposite sign to r²SCAN+rVV10.", "zero_point_term_to_add_eV": {"r²SCAN+rVV10": 0.05}}, {"quantity": "reaction energy", "definition": "The energy of the path's end less that of the reactants apart. It's negative where the step releases energy. The product is the minimum in which this path ends, and may not be the lowest.", "eV": {"r²SCAN+rVV10": -1.29, "HSE06-D3(BJ)": -1.28, "rev-vdW-DF2": -1.08, "RPBE": -0.59}, "agreement": "The slab's 3 methods with dispersion agree on the sign, and span 0.21 eV, or 16% of r²SCAN+rVV10's value. RPBE, without dispersion, has the same sign as r²SCAN+rVV10.", "zero_point_term_to_add_eV": {"r²SCAN+rVV10": 0.15}}, {"quantity": "reaction energy to the lowest product found", "definition": "The energy of the same bond's splitting, to the lowest product of a separate search over sites and conformers, which a learned potential proposed and DFT relaxed. No path to that product was calculated. This case's series take this value. Its route or site: over two bonded atoms. In it O125 is bonded to H146, Zn110, Zn116 and Zn133; Zn133 is bonded to F138, O117, O125 and Br145; Br145 is bonded to Zn133 and Zn132; H146 is bonded to O125. The lowest product also has Zn109–F144 and Zn113–F144 formed, and Zn133–F144 parted, which its energy includes.", "eV": {"r²SCAN+rVV10": -1.73, "HSE06-D3(BJ)": -1.58, "rev-vdW-DF2": -1.34, "RPBE": -0.56}, "agreement": "The slab's 3 methods with dispersion agree on the sign, and span 0.39 eV, or 23% of r²SCAN+rVV10's value. RPBE, without dispersion, has the same sign as r²SCAN+rVV10."}], "states": {"about": "All of these are r²SCAN+rVV10's, unless a key names another method. An atom's number is its place in the cell, and a bonded neighbour is any atom within about 1.3 times the sum of the covalent radii, which at a saddle can be a mere contact. Energies count from the surface before the step, with any arriving gas far away. Stiff vibrations are the harmonic ones above 1300 cm⁻¹, of the atoms around the reacting bonds alone. A slab's gap and edges are those of the whole thin slab at its k-points, surface states and underside included, so they aren't the material's own. Where a molecule has no bound empty level, its LUMO is a state of its box. The dipole is the whole cell's, and is positive where its positive end is on top. Bader's charges are from VASP's smooth valence density, in basins that critic2 found, and in tests lay up to 0.23 e from those of our DFT code (about 6% of Si's, and 10% of H's). ", "in_order": [{"state": "the surface before the step", "is": "a minimum", "bonded_neighbours_Å": {"O127": "Zn111 1.84, Zn113 1.88, Zn136 1.91", "Zn133": "O125 1.91, O117 2.10, F144 1.94, F138 1.95"}, "bader_charges_e": {"O127": -1.21, "Zn133": 1.39}, "gap_eV": {"r²SCAN+rVV10": 1.75, "HSE06-D3(BJ)": 3.03}, "band_edges_from_the_vacuum_eV": {"r²SCAN+rVV10": {"highest_filled": -7.96, "lowest_empty": -6.21}, "HSE06-D3(BJ)": {"highest_filled": -8.91, "lowest_empty": -5.89}}, "dipole_e_Å": -0.07}, {"state": "the arriving gas", "is": "a molecule of HBr", "lengths_Å": {"Br145–H146": 1.42}, "stiff_vibrations_per_cm": [2650], "bonded_neighbours_Å": {"Br145": "H146 1.42", "H146": "Br145 1.42"}, "bader_charges_e": {"Br145": -0.13, "H146": 0.13}, "homo_lumo_gap_eV": {"r²SCAN+rVV10": 6.77, "HSE06-D3(BJ)": 7.31}}, {"state": "the adsorbed complex", "is": "a minimum off the path, the lowest that was found with the gas whole, which may lie at another site", "energy_eV": -0.47, "lengths_Å": {"Br145–H146": 1.47, "H146–F144": 1.63, "Br145–Zn131": 3.07}, "stiff_vibrations_per_cm": [2131], "bonded_neighbours_Å": {"Zn131": "F139 1.92, F143 1.95, F121 2.13, F107 2.27, O120 2.03", "F144": "Zn132 2.00, Zn133 2.01", "Br145": "H146 1.47", "H146": "Br145 1.47"}, "bader_charges_e": {"Zn131": 1.43, "F144": -0.74, "Br145": -0.24, "H146": 0.28, "sum over the atoms from the gas": 0.04}, "gap_eV": {"r²SCAN+rVV10": 1.76, "HSE06-D3(BJ)": 2.96}, "dipole_e_Å": 0.0}, {"state": "the path's start", "is": "no minimum, but the point from which DFT's free relaxation began, as the potential's search placed it", "energy_eV": -0.16, "lengths_Å": {"Br145–H146": 1.42, "Zn133–Br145": 4.06, "O127–H146": 2.71}}, {"state": "the path's end", "is": "a minimum", "energy_eV": -1.29, "lengths_Å": {"Br145–H146": 2.41, "Zn133–Br145": 2.45, "O127–H146": 0.98}, "stiff_vibrations_per_cm": [3498], "bonded_neighbours_Å": {"O127": "H146 0.98, Zn111 1.93, Zn113 1.99", "Zn133": "F138 1.96, F144 1.99, O125 1.98, Br145 2.45", "Br145": "Zn133 2.45, Zn132 2.74", "H146": "O127 0.98"}, "bader_charges_e": {"O127": -1.29, "Zn133": 1.32, "Br145": -0.55, "H146": 0.67, "sum over the atoms from the gas": 0.12}, "gap_eV": {"r²SCAN+rVV10": 1.71, "HSE06-D3(BJ)": 2.94}, "dipole_e_Å": 0.06, "other_bonds_since_the_reactants": "F108–Zn135, O125–Zn136 and Zn132–Br145 formed, and F108–Zn132, O117–Zn133 and O127–Zn136 parted"}]}, "structures": {"about": "Positions in Å of the reacting groups and the atoms that hold them, with the vacuum along +z. The minima and saddles are r²SCAN+rVV10's. The slab is periodic in its plane, so two bonded atoms may be printed a cell apart.", "the path's start": "Zn111 9.88 10.19 16.13; Zn113 12.82 10.43 16.22; O117 12.99 12.35 16.28; O125 11.34 14.88 17.09; O127 11.34 9.72 17.14; Zn132 14.54 12.81 17.49; Zn133 11.62 13.09 17.69; Zn136 11.61 7.90 17.69; F138 9.83 12.55 18.28; F144 13.16 12.92 18.84; Br145 11.54 10.80 21.04; H146 11.14 10.67 19.68", "the path's end": "Zn111 9.81 10.18 16.10; Zn113 12.84 10.43 16.24; O117 13.21 12.27 16.19; O125 11.20 15.41 17.25; O127 11.32 9.44 17.05; Zn132 14.20 12.90 17.73; Zn133 11.35 13.77 18.35; Zn136 11.47 7.18 17.59; F138 9.46 13.26 18.47; F144 13.22 14.41 18.55; Br145 12.25 11.66 19.21; H146 11.33 9.81 17.96"}, "notes_on_the_results": {"doubts": ["By the path's end, F108–Zn135 formed too. The search didn't ask for that, and the energies include it."]}, "run_times": ["search for the step's paths with the learned potential PET-MAD and D3(BJ) (146 atoms): 1,806 s on 16 vCPUs (AMD EPYC).", "starts for a second search with the learned potential PET-MAD and D3(BJ) (146 atoms): 330 s on 8 vCPUs (AMD EPYC).", "searches for saddles and their ends with a learned potential, and not DFT (146 atoms): 66 s on one shared H100.", "single points on a second search's paths with the learned potential PET-MAD and D3(BJ) (146 atoms): 176 s on 4 vCPUs (AMD EPYC).", "r²SCAN+rVV10 relaxation in VASP, with the learned potential PET-MAD choosing the steps, 7 runs (144 to 146 atoms): 852 to 3,805 s each on 32 vCPUs (AMD EPYC).", "r²SCAN+rVV10 single point in VASP, after a rough start in RPBE, 11 runs (144 to 146 atoms): 845 to 1,292 s each on 32 vCPUs (AMD EPYC, Intel Xeon).", "r²SCAN+rVV10 relaxation of a molecule in VASP, with the learned potential PET-MAD choosing the steps (2 atoms): 61 s on 8 vCPUs (AMD EPYC).", "r²SCAN+rVV10 single point of a molecule in VASP, after a rough start in RPBE (2 atoms): 95 s on 8 vCPUs (AMD EPYC).", "r²SCAN+rVV10 search for saddles and their ends in VASP, with the learned potential PET-MAD choosing the steps (146 atoms): 3,785 s on 32 vCPUs (Intel Xeon).", "r²SCAN+rVV10 relaxation in VASP, by BFGS steps, 2 runs (144 to 146 atoms): 2,810 to 4,352 s each on 32 vCPUs (AMD EPYC).", "search for the lowest product with the learned potential PET-MAD and D3(BJ) (146 atoms): 352 s on 16 vCPUs (AMD EPYC).", "rev-vdW-DF2 single point in VASP, after a rough start in RPBE, 4 runs (144 to 146 atoms): 582 to 923 s each on 16 vCPUs (AMD EPYC, Intel Xeon).", "RPBE single point in VASP, after a rough start in RPBE, 4 runs (144 to 146 atoms): 519 to 906 s each on 16 vCPUs (AMD EPYC, Intel Xeon).", "HSE06-D3(BJ) single point in VASP, after a rough start in RPBE, 4 runs (144 to 146 atoms): 1,535 to 3,471 s each on 32 vCPUs (AMD EPYC).", "rev-vdW-DF2 single point of a molecule in VASP, after a rough start in RPBE (2 atoms): 32 s on 8 vCPUs (AMD EPYC).", "RPBE single point of a molecule in VASP, after a rough start in RPBE (2 atoms): 15 s on 8 vCPUs (AMD EPYC).", "HSE06-D3(BJ) single point of a molecule in VASP, after a rough start in RPBE (2 atoms): 23 s on 8 vCPUs (AMD EPYC).", "r²SCAN+rVV10 force constants by finite differences in VASP, 3 runs (144 to 146 atoms): 11,744 to 21,773 s each on 32 vCPUs (AMD EPYC, Intel Xeon).", "r²SCAN+rVV10 force constants by finite differences in VASP (2 atoms): 238 s on 8 vCPUs (AMD EPYC)."]}